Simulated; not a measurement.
{"formula": "Rb3IO4", "space_group": "Imm2", "property": "refractive index and optical absorption", "method": {"name": "r²SCAN by independent particles, moved to HSE06's gap, without excitons, local fields, phonons or spin–orbit coupling", "program": "dft", "known_error": "In our tests on 54 crystals with direct gaps over 1.2 eV, it missed the refractive index measured below the gap by 3% on average, while Abbe numbers were about a quarter too high, and absorption near the edge was often only half the measured."}, "notes": ["Local fields, which are strong in a molecule or a molecular ion, would lower the index most along its bonds, and can halve the birefringence. If p, d or f levels of I form a band edge, spin–orbit coupling mixes them, which can brighten a weak or forbidden transition, though not one that parity forbids, and can shrink the spread between polarisations.", "The onsets share the error of HSE06's gap. In our tests on 150 semiconductors to which it gave 1 to 4 eV, HSE06 missed the measured gap by 0.3 eV on average, and was up to about 1 eV too narrow in ionic ones.", "Coordinates of k are in the reciprocal axes of the conventional cell.", "The remaining notes are on the crystal's structure and ground state.", "The gap in r²SCAN is typically 20 to 30% too narrow, by our tests."], "values": {"refractive_index_at_long_wavelengths": 1.73, "electronic_permittivity": 2.99, "refractive_index_at_589_nm": 1.77, "refractive_index_at_589_nm_by_polarisation": {"along a": 1.76, "along b": 1.85, "along c": 1.69}, "birefringence_at_long_wavelengths": 0.142, "birefringence_at_589_nm": 0.163, "abbe_number": 26, "onset_of_direct_absorption_at_1_per_μm_eV": 3.61, "onset_above_band_gap_eV": 0.04, "onset_of_direct_absorption_at_10_per_μm_eV": 4.51, "direct_absorption_at_589_nm_per_μm": 0, "efficiency_of_an_ideal_solar_cell_0.5_μm_thick_by_direct_absorption_percent": 0.8}, "structure": {"cell": {"a": 6.269, "b": 9.445, "c": 5.885}, "sites": [["Rb", "2a", 0, 0, 0], ["Rb", "4d", 0, 0.2451, 0.478], ["I", "2b", 0, 0.5, 0.9684], ["O", "4c", 0.268, 0, 0.659], ["O", "4d", 0, 0.2942, 0.9629]], "relaxed_in": "r²SCAN", "starting_structure": "a calculated one from the Alexandria database"}, "ground_state": {"method": "r²SCAN", "program": "dft", "energy_above_hull_meV_per_atom": 77, "magnetic_order": "none"}, "notes_on_the_results": {"notes": ["Every transition is moved up by 0.86 eV, which makes the least direct gap 3.57 eV, as in HSE06. That is also its band gap.", "The transition across r²SCAN's least direct gap, at the zone-boundary point k = (0.5, 0.5, 0), is weak: its Kane energy 2|p|²/m is 0.22 eV, as a mean over polarisations (0.50 along a, 0.18 along b and 0.00 along c). The first transition at that point whose mean Kane energy is 1 eV or more lies 2.91 eV higher.", "Some polarisation reaches 1 per μm at 3.58 eV, and at 3.92 eV all of them do, a spread of 0.34 eV. By axis, it is first reached at 3.58 eV along a, 3.66 eV along b and 3.92 eV along c.", "Up to 11 eV, the mean ε₂, smoothed by 0.1 eV, has peaks of 0.88 at 4.6 eV, 2.6 at 6.7 eV, 3.7 at 9.6 eV and 2.7 at 10.8 eV."]}, "run_times": {"this_property": ["HSE06 single point with band energies (8 atoms, 48 k-points, bands at 5 k-points): 23 s on 16 vCPUs (Intel Xeon).", "r²SCAN single point with independent-particle optics (8 atoms, 5×5×5 k-mesh, 68 bands, k·p interpolation between the k-points): 48 s on 4 vCPUs (Intel Xeon).", "r²SCAN single point with independent-particle optics (8 atoms, 5×5×5 k-mesh, 1 k-point for the optics, 16 empty bands): 21 s on 4 vCPUs (Intel Xeon).", "Together these used 11 vCPU-minutes."]}}